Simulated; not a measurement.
{"formula": "Y4SiTeSe2", "space_group": "P2/m", "property": "orbital make-up of the electronic states", "method": {"name": "r²SCAN+rVV10, with Löwdin's projections of the states", "program": "our DFT code", "known_error": "In our tests on 61 crystals, our DFT code and VASP agreed within 0.05 eV on a centre and 1 point on a share nine times in ten, but another choice of orbitals often changes a share by 10 to 60% of itself, and typically moves a centre by 0.1 eV, or by 0.3 for an early metal's d and 0.7 for a metal's p."}, "notes": ["Our DFT code projects the states on free atoms' orbitals, made orthogonal by Löwdin's method, and our own script averages over energy, so counts and shares are approximate.", "A shell's centre is the mean energy of the middle 80% of its filled states, over all its element's atoms, and its marks are the means around their 10% and 90% points. Its count includes its share of the bonds, so a formally empty shell has one too.", "Energies are from the Fermi level, and states are counted down to −17 eV. A shell may have gaps between its marks, so its centre is a mean and needn't be a level. Weight in a distant band can pull a mark far out, and the centre too.", "Densities of states are of both spins, and are converged to about 5%, except beside narrow peaks and in dips. Those at the Fermi level are averaged over about 0.1 eV, so beside a steep edge they take in its tail.", "The rest of the states lies in shells that aren't named, such as most elements' outer s, or in no orbital, as between the atoms. Most metals' empty p shells aren't projected on, so their neighbours' counts and shares take in part of that weight.", "The d shell of Y is wide enough to take in part of the neighbours' states, so its weight in the filled states and at the Fermi level can be too high.", "These states are calculated without spin–orbit coupling, which would split Se 4p and Te 5p."], "values": {"filled_shells": {"Y 4d": {"electrons_per_atom": 2.1, "centre_eV": null, "lower_mark_eV": null, "upper_mark_eV": -0.4}, "Si 3p": {"electrons_per_atom": 3.3, "centre_eV": -2.04, "lower_mark_eV": -3.4, "upper_mark_eV": -1.4}, "Te 5s": {"electrons_per_atom": 1.6, "centre_eV": -12.74, "lower_mark_eV": -12.9, "upper_mark_eV": -12.4}, "Te 5p": {"electrons_per_atom": 4.5, "centre_eV": -4.34, "lower_mark_eV": -5.6, "upper_mark_eV": -3.2}, "Se 4p": {"electrons_per_atom": 4.6, "centre_eV": -4.79, "lower_mark_eV": -5.8, "upper_mark_eV": -3.5}}, "states_at_the_fermi_level_per_eV_per_atom": 0.33, "mean_states_per_eV_per_atom_in_ranges_from_the_fermi_level": {"−1.5 to 0 eV": 0.21, "−0.3 to 0 eV": 0.34, "0 to 0.3 eV": 0.33, "0 to 1.5 eV": 0.52}, "shares_at_the_fermi_level_percent": {"Y 4d": 82, "Se 4p": 5, "Si 3p": 4, "Te 5p": 3, "the rest": 6}, "states_at_the_fermi_level_per_eV_per_atom_of_its_element": {"Y 4d": 0.54, "Si 3p": 0.1, "Te 5s": 0.003, "Te 5p": 0.071, "Se 4p": 0.064}}, "structure": {"cell": {"a": 7.148, "b": 4.139, "c": 7.299, "beta": 109.27}, "sites": [["Y", "2m", 0.2559, 0, 0.7759], ["Y", "2n", 0.2421, 0.5, 0.2295], ["Si", "1a", 0, 0, 0], ["Te", "1f", 0, 0.5, 0.5], ["Se", "1e", 0.5, 0.5, 0], ["Se", "1g", 0.5, 0, 0.5]], "relaxed_in": "r²SCAN+rVV10", "starting_structure": "a calculated one from the Alexandria database"}, "ground_state": {"method": "r²SCAN+rVV10", "program": "our DFT code", "energy_above_hull_meV_per_atom": 33, "magnetic_order": "none"}, "notes_on_the_results": {"notes": ["Part of Y 4d lies far down, among the s bands, which pull its lower mark down to −8.9 eV, and can pull its centre too, which comes out at −3.34 eV, so neither is given as a value.", "Within 1.5 eV of the Fermi level the density of states, per eV and atom and averaged over about 0.1 eV, is highest (0.86) at the upper end of that range. Within 1.5 eV of the Fermi level it is lowest (0.090) at −1.05 eV."]}, "run_times": {"this_property": ["Our DFT code, r²SCAN+rVV10 single point with density of states (8 atoms, 270 k-points, 1,600-point k-mesh for the density of states): 32 s on 16 vCPUs (AMD EPYC)."]}}